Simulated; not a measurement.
{"formula": "ZnSe", "space_group": "Fm-3m", "property": "orbital make-up of the electronic states", "method": {"name": "r²SCAN, with Löwdin's projections of the states", "program": "our DFT code", "known_error": "In our tests on 61 crystals, our DFT code and VASP agreed within 0.05 eV on a centre and 1 point on a share nine times in ten, but another choice of orbitals often changes a share by 10 to 60% of itself, and typically moves a centre by 0.1 eV, or by 0.3 for an early metal's d and 0.7 for a metal's p."}, "notes": ["Our DFT code projects the states on free atoms' orbitals, made orthogonal by Löwdin's method, and our own script averages over energy, so counts and shares are approximate.", "A shell's centre is the mean energy of the middle 80% of its filled states, over all its element's atoms, and its marks are the means around their 10% and 90% points. Its count includes its share of the bonds, so a formally empty shell has one too.", "In our tests against measurement (in arXiv:1505.05245 and arXiv:2007.11150), r²SCAN put the d states of Zn and Cd 1.6 to 3.2 eV too high.", "Energies are from the Fermi level, and states are counted down to −17 eV. A shell may have gaps between its marks, so its centre is a mean and needn't be a level. Weight in a distant band can pull a mark far out, and the centre too.", "Densities of states are of both spins, and are converged to about 5%, except beside narrow peaks and in dips. Those at the Fermi level are averaged over about 0.1 eV, so beside a steep edge they take in its tail.", "The rest of the states lies in shells that aren't named, such as most elements' outer s, or in no orbital, as between the atoms. Most metals' empty p shells aren't projected on, so their neighbours' counts and shares take in part of that weight.", "These states are calculated without spin–orbit coupling, which would split Se 4p."], "structure": {"cell": {"a": 5.316}, "sites": [["Zn", "4a", 0, 0, 0], ["Se", "4b", 0.5, 0.5, 0.5]], "relaxed_in": "r²SCAN", "starting_structure": "a calculated one from the Materials Cloud three-dimensional crystals database, as copied in the data set Massive Atomic Diversity"}, "values": {"filled_shells": {"Zn 3d": {"electrons_per_atom": 10.0, "centre_eV": -6.8, "lower_mark_eV": -7.0, "upper_mark_eV": -6.4}, "Se 4p": {"electrons_per_atom": 5.2, "centre_eV": -2.66, "lower_mark_eV": -5.8, "upper_mark_eV": -0.5}}, "states_at_the_fermi_level_per_eV_per_atom": 0.23, "mean_states_per_eV_per_atom_in_ranges_from_the_fermi_level": {"−1.5 to 0 eV": 0.59, "−0.3 to 0 eV": 0.56, "0 to 0.3 eV": 0.067, "0 to 1.5 eV": 0.074}, "shares_at_the_fermi_level_percent": {"Se 4p": 85, "Zn 3d": 4, "the rest": 10}, "states_at_the_fermi_level_per_eV_per_atom_of_its_element": {"Zn 3d": 0.02, "Se 4p": 0.39}}, "ground_state": {"method": "r²SCAN", "program": "our DFT code", "energy_above_hull_meV_per_atom": 319, "magnetic_order": "none"}, "notes_on_the_results": {"notes": ["Within 1.5 eV of the Fermi level the density of states, per eV and atom and averaged over about 0.1 eV, is highest (0.62) at −0.25 eV. Within 1.5 eV of the Fermi level it is lowest (0.041) at +0.25 eV.", "The remaining notes are on the crystal's structure and ground state.", "The crystal lies 319 meV per atom above another structure of this formula, a measured one (COD 9008857) in space group F-43m."]}, "run_times": {"this_property": ["Our DFT code, r²SCAN single point with density of states (2 atoms, 12×12×12 k-mesh, 21×21×21 k-mesh for the density of states): 6 s on 4 vCPUs (AMD EPYC)."]}}